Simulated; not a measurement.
{"step": "BO* → B* + O*", "face": "Rh(111)", "about": "Part of a survey of atoms and small clusters of C, B, Si and P, some with N or O, which a precursor or co-reactant might leave in the thermal atomic layer deposition of Rh on itself. The slab was cut from the crystal at rev-vdW-DF2's lattice (a = 3.811 Å), and is 6.6 Å thick, with its lowest 50% of atoms held. In rev-vdW-DF2's tests of this slab with Cl, CO and an adatom, a finer k-mesh than the energies' moved an energy of adsorption by up to 0.01 eV (0.6%), a wider cell (where the site was the same) by 0.04 eV (2.1%), and more held layers by 0.06 eV (3.0%), where the percentages are of those energies' mean size. The clean slab has no moment in rev-vdW-DF2, but r²SCAN+rVV10 has a magnetic state that is 3 meV an atom lower, which isn't used.", "method": "Plane-wave PAW DFT in our DFT code. rev-vdW-DF2 made the structures and vibrations, from starts that learned potentials proposed, and r²SCAN+rVV10, optB88-vdW and RPBE are single points on those structures. optB88-vdW is close kin to rev-vdW-DF2, so their agreement shows little, and RPBE has no dispersion, so it binds large fragments too weakly. A star marks what is adsorbed. Each fragment is alone in its cell on a clean face, where a film that grows is crowded and rough. Energies are electronic, with no zero-point energy unless they say so. The slab is Rh64, with its lowest 32 atoms held, in a cell of 1.01 nm² by 22.5 Å, with a dipole correction. Its k-mesh is 2×2 shifted for structures and 3×3 shifted for energies, which are extrapolated from a Gaussian smearing of 0.2 eV. Each energy had a search for lower electronic states. rev-vdW-DF2's also tested for a magnet, and the other methods have spin only where it found one. Wavenumbers are with the slab held still, so by the reduced mass the stretch of a bond to one of its atoms is too low, by up to about half where that atom is much the lighter. Reactants and products are each at their lowest found, and apart, from runs that aren't among those timed here. Atoms count as bonded within 1.22 times the sum of their covalent radii plus 0.1 Å, and hollows of different stacking aren't told apart.", "search": "The learned potential PET-MAD began 18 scans and 40 guesses with the bonds half made, and refined the lowest, which it also tried at 24 other places. Another learned potential climbed from 32 copies of the lowest tops. DFT tried 4 of the lowest paths, and a lower one may exist. Moves between sites and conformers are taken to be faster than the step. One calculator jumped between all these structures, which is the likely cause of any warning on its trajectory's energy.", "known_errors": ["Against 15 barriers of small molecules on Ru, Rh, Ir and NiAl, derived from measurements (three are those of functionals that match molecular beams, one of them RPBE), the mean absolute error was 0.41 eV (46% of the mean size) in rev-vdW-DF2, 0.50 (55%) in r²SCAN+rVV10, 0.35 (39%) in optB88-vdW and 0.16 (18%) in RPBE. On average rev-vdW-DF2 put the 7 from the gas 0.56 eV (77%) too low, the 5 splittings on the surface 0.29 eV (31%) too low and the 3 recombinations 0.28 eV (22%) too high. In rev-vdW-DF2, 29 differences between them of over 0.2 eV (0.87 on average) were 58% off, and 86% had the right sign. So rev-vdW-DF2 missed our pass mark (0.2 eV and 25%, with differences under 50% off and 85% right in sign). RPBE met it. Trends between faces are barely tested. No measured case had a halogen, a precursor or a large ligand, or was on Mo or a silicide.", "No measured case had B, Si, P, a bare cluster or a C–C scission, and the error in an energy of formation grows with each atom.", "A random 162 steps were searched again on PET-MAD alone, about three times as hard and from another seed. In rev-vdW-DF2 its top was over 0.1 eV lower (about 14% of a typical barrier) in 24, and that much higher in 11. Only 10 of the lower ones were converged saddles that lead to the products, and those were at most 0.5 eV lower.", "As a test of the program alone, VASP made r²SCAN+rVV10 single points on the same structures for 1099 steps of smaller fragments without spin. Its barriers differed from our DFT code's by a mean 0.004 eV (0.6% of their mean size), and by at most 0.03."], "outcome": "The top is a saddle that was converged on DFT's forces, with a negative curvature along its mode. DFT relaxations from its two sides gave the structures before and after it. Those could stop at 0.05 eV/Å, so either may be a shelf and no true minimum.", "top_above_the_reactants_eV": {"rev-vdW-DF2": 2.23, "r²SCAN+rVV10": 2.2, "optB88-vdW": 2.32, "RPBE": 2.53, "range": "0.33 eV, 14% of their mean size (0.12 eV without RPBE)"}, "reaction_energy_eV": {"rev-vdW-DF2": 1.04, "r²SCAN+rVV10": 0.86, "optB88-vdW": 1.12, "RPBE": 1.36, "range": "0.50 eV, 46% of their mean size (0.26 eV without RPBE)", "signs": "agree"}, "rates": {"about": "By transition-state theory, at kT/h over the highest in free energy of the top and the two sides, with no tunnelling, diffusion or count of equivalent paths. Where two fragments meet, a constant is per site, and is to be multiplied by both coverages. The adsorbate's atoms vibrate harmonically on a rigid slab, with imaginary modes and those under 50 cm⁻¹ raised to that, which understates the entropy of what is loosely bound.", "°C": [200, 300, 400], "forward": {"rev-vdW-DF2_zero_point_change_to_the_top_eV": -0.02, "rev-vdW-DF2_prefactor_over_the_top_at_300_°C_per_s": "3.2e+11", "log10_rate_constant_per_s": {"rev-vdW-DF2": [-12.0, -7.9, -5.1], "r²SCAN+rVV10": [-11.6, -7.6, -4.8], "optB88-vdW": [-12.9, -8.7, -5.7], "RPBE": [-15.2, -10.5, -7.3], "range": [3.6, 2.9, 2.5], "range_without_RPBE": [1.3, 1.1, 0.9]}}, "backward": {"rev-vdW-DF2_zero_point_change_to_the_top_eV": -0.03, "rev-vdW-DF2_prefactor_over_the_top_at_300_°C_per_s": "9.3e+12", "log10_rate_constant_per_s": {"rev-vdW-DF2": [0.6, 2.8, 4.3], "r²SCAN+rVV10": [-1.0, 1.5, 3.2], "optB88-vdW": [0.5, 2.7, 4.3], "RPBE": [0.8, 3.0, 4.5], "range": [1.8, 1.5, 1.3], "range_without_RPBE": [1.6, 1.3, 1.1]}}}, "in_rev-vdW-DF2": {"apart": {"BO*": "B to 3 Rh", "B*": "B to 3 Rh", "O*": "O to 3 Rh"}, "along_the_path": {"before": {"eV_against_the_top_on_the_structures_mesh": -2.14, "parting_B1–O2_Å": 1.27, "bonded": "B to 3 Rh; O to 1 Rh"}, "top": {"eV_against_the_top_on_the_structures_mesh": 0.0, "parting_B1–O2_Å": 2.1, "bonded": "B to 3 Rh; O to 2 Rh"}, "after": {"eV_against_the_top_on_the_structures_mesh": -0.9, "parting_B1–O2_Å": 3.0, "bonded": "B to 3 Rh; O to 3 Rh"}}, "at_the_top": {"bonds_to_the_slab_Å": {"B1–Rh(s)": [1.96, 2.0, 2.01], "O2–Rh(s)": [1.96, 2.02]}, "bader_charge_e": -0.29, "bader_charges_e": {"B1": 0.45, "O2": -0.73}, "work_function_eV": {"clean": 5.43, "with_it": 5.64}, "d_band_centre_of_the_bonded_atoms_when_clean_eV": -1.77, "largest_move_of_a_slab_atom_Å": 0.15, "wavenumbers_cm-1": "358i 276 352 471 496 540", "structure_Å": "B1 0.00 0.00 1.15; O2 0.82 -1.90 1.54; Rh(s) -1.44 -0.71 0.03; Rh(s) 0.04 1.70 0.09; Rh(s) 1.52 -0.72 0.05; Rh(s) 0.04 -2.99 0.12"}}, "run_times": ["a search for a fragment's poses with the learned potential PET-MAD (66 atoms): 147 s on 16 vCPUs (AMD EPYC).", "a search for a step's saddles with the learned potential PET-MAD (66 atoms): 711 s on 16 vCPUs (Intel Xeon).", "rev-vdW-DF2 search for a saddle and its ends in our DFT code, with the learned potential PET-MAD choosing the steps, 2 runs (66 atoms): 378 to 656 s each on 16 vCPUs (AMD EPYC).", "rev-vdW-DF2 relaxation of a slab in our DFT code (64 atoms): 27 s on 16 vCPUs (AMD EPYC).", "rev-vdW-DF2 single point on a slab in our DFT code, with a search for lower electronic states, 3 runs (64 to 66 atoms): 21 to 262 s each on 16 vCPUs (AMD EPYC).", "r²SCAN+rVV10 single point on a slab in our DFT code, with a search for lower electronic states, 2 runs (64 to 66 atoms): 103 to 223 s each on 16 vCPUs (AMD EPYC, Intel Xeon).", "optB88-vdW single point on a slab in our DFT code, with a search for lower electronic states, 2 runs (64 to 66 atoms): 43 to 144 s each on 16 vCPUs (AMD EPYC, Intel Xeon).", "RPBE single point on a slab in our DFT code, with a search for lower electronic states, 2 runs (64 to 66 atoms): 26 to 44 s each on 16 vCPUs (AMD EPYC).", "searches for saddles and their ends with a learned potential, and not DFT (66 atoms): 14 s on one shared H100.", "rev-vdW-DF2 force constants of an adsorbate by finite differences in our DFT code (66 atoms): 243 s on 16 vCPUs (Intel Xeon)."]}